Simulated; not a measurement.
{"formula": "Cr3(PO4)2", "space_group": "P-1", "property": "infrared spectrum", "method": {"name": "r²SCAN+U (U = 1 eV on Cr), from the harmonic vibrations at Γ and the Born charges, with those charges from Berry phases, and with the electronic permittivity in HSE06", "program": "dft", "known_error": "In our tests of r²SCAN on 200 measured infrared and Raman lines of 41 crystals, half of the frequencies were within 1.6% and nine in ten within 7%, soft ones worst, but no intensity was compared with a measurement; none of those tests was on a magnet."}, "notes": ["In our tests HSE06's electronic permittivity was 5% below the measured one in MnO, and 7 to 25% below PBEsol+U's in four oxides.", "By symmetry, the optical modes are 18Ag, seen in Raman spectra alone; and 18Au, seen in infrared spectra alone.", "Only a few kinds of bond are examined in naming a mode's motion, so it may also stretch others.", "The lines are at their harmonic, transverse frequencies. Stability away from Γ wasn't calculated. Intensities are areas, averaged over directions and for a mole of the formula as it's written. A relative one has the largest as 100, and is null where symmetry forbids the line. Only the main shares of the kinetic energy are given.", "The remaining notes are on the crystal's structure and ground state.", "In our tests on oxides, the gap in r²SCAN with a U missed measured ones by 0.5 eV on average, and was about as often too wide as too narrow.", "r²SCAN+U can choose the wrong magnetic order, or give one to a crystal that really has none."], "caution": "Some of these results are doubtful; see the notes after them.", "values": {"infrared_active_lines": 18, "strongest_line_cm-1": 1109, "its_intensity_km_per_mol": 1937, "total_intensity_km_per_mol": 8878, "highest_polar_longitudinal_frequency_cm-1": 1208, "lines": [{"frequency_cm-1": 101, "symmetry": "Ag", "relative_intensity": null, "raman_active": true, "kinetic_energy": "Cr 74%, O 23%"}, {"frequency_cm-1": 112, "symmetry": "Au", "relative_intensity": 2, "raman_active": false, "kinetic_energy": "Cr 82%, O 15%"}, {"frequency_cm-1": 128, "symmetry": "Ag", "relative_intensity": null, "raman_active": true, "kinetic_energy": "O 50%, Cr 39%"}, {"frequency_cm-1": 132, "symmetry": "Au", "relative_intensity": 2, "raman_active": false, "kinetic_energy": "Cr 60%, O 37%"}, {"frequency_cm-1": 161, "symmetry": "Au", "relative_intensity": 8, "raman_active": false, "kinetic_energy": "O 51%, Cr 43%"}, {"frequency_cm-1": 176, "symmetry": "Ag", "relative_intensity": null, "raman_active": true, "kinetic_energy": "O 50%, Cr 39%"}, {"frequency_cm-1": 182, "symmetry": "Ag", "relative_intensity": null, "raman_active": true, "kinetic_energy": "O 41%, Cr 33%, P 26%", "motion": "shifts PO₄ groups"}, {"frequency_cm-1": 208, "symmetry": "Ag", "relative_intensity": null, "raman_active": true, "kinetic_energy": "O 79%", "motion": "turns PO₄ groups"}, {"frequency_cm-1": 213, "symmetry": "Au", "relative_intensity": 2, "raman_active": false, "kinetic_energy": "Cr 52%, O 46%"}, {"frequency_cm-1": 240, "symmetry": "Ag", "relative_intensity": null, "raman_active": true, "kinetic_energy": "O 83%", "motion": "turns PO₄ groups"}, {"frequency_cm-1": 256, "symmetry": "Au", "relative_intensity": 4, "raman_active": false, "kinetic_energy": "O 85%", "motion": "turns PO₄ groups"}, {"frequency_cm-1": 275, "symmetry": "Au", "relative_intensity": 2, "raman_active": false, "kinetic_energy": "O 57%, Cr 42%"}, {"frequency_cm-1": 278, "symmetry": "Ag", "relative_intensity": null, "raman_active": true, "kinetic_energy": "O 56%, Cr 29%"}, {"frequency_cm-1": 338, "symmetry": "Au", "relative_intensity": 24, "raman_active": false, "kinetic_energy": "Cr 59%, O 37%"}, {"frequency_cm-1": 365, "symmetry": "Ag", "relative_intensity": null, "raman_active": true, "kinetic_energy": "O 55%, Cr 30%", "motion": "stretches Cr–O"}, {"frequency_cm-1": 393, "symmetry": "Au", "relative_intensity": 23, "raman_active": false, "kinetic_energy": "O 48%, Cr 38%", "motion": "stretches Cr–O"}, {"frequency_cm-1": 394, "symmetry": "Ag", "relative_intensity": null, "raman_active": true, "kinetic_energy": "O 75%, Cr 20%"}, {"frequency_cm-1": 405, "symmetry": "Au", "relative_intensity": 12, "raman_active": false, "kinetic_energy": "O 82%", "motion": "bends PO₄ groups"}, {"frequency_cm-1": 423, "symmetry": "Ag", "relative_intensity": null, "raman_active": true, "kinetic_energy": "O 90%", "motion": "bends PO₄ groups"}, {"frequency_cm-1": 424, "symmetry": "Au", "relative_intensity": 9, "raman_active": false, "kinetic_energy": "O 53%, Cr 34%", "motion": "stretches Cr–O"}, {"frequency_cm-1": 507, "symmetry": "Ag", "relative_intensity": null, "raman_active": true, "kinetic_energy": "O 85%", "motion": "bends PO₄ groups"}, {"frequency_cm-1": 516, "symmetry": "Au", "relative_intensity": 3, "raman_active": false, "kinetic_energy": "O 71%, P 21%", "motion": "bends PO₄ groups"}, {"frequency_cm-1": 565, "symmetry": "Ag", "relative_intensity": null, "raman_active": true, "kinetic_energy": "O 73%, P 24%", "motion": "bends PO₄ groups"}, {"frequency_cm-1": 570, "symmetry": "Au", "relative_intensity": 12, "raman_active": false, "kinetic_energy": "O 75%, P 16%", "motion": "bends PO₄ groups"}, {"frequency_cm-1": 595, "symmetry": "Au", "relative_intensity": 20, "raman_active": false, "kinetic_energy": "O 75%, P 20%", "motion": "bends PO₄ groups"}, {"frequency_cm-1": 605, "symmetry": "Ag", "relative_intensity": null, "raman_active": true, "kinetic_energy": "O 83%, P 16%", "motion": "bends PO₄ groups"}, {"frequency_cm-1": 632, "symmetry": "Au", "relative_intensity": 32, "raman_active": false, "kinetic_energy": "O 77%, P 18%", "motion": "bends PO₄ groups"}, {"frequency_cm-1": 642, "symmetry": "Ag", "relative_intensity": null, "raman_active": true, "kinetic_energy": "O 78%, P 21%", "motion": "bends PO₄ groups"}, {"frequency_cm-1": 911, "symmetry": "Au", "relative_intensity": 91, "raman_active": false, "kinetic_energy": "O 68%, P 32%", "motion": "stretches P–O antisymmetrically"}, {"frequency_cm-1": 942, "symmetry": "Ag", "relative_intensity": null, "raman_active": true, "kinetic_energy": "O 73%, P 27%", "motion": "stretches P–O antisymmetrically"}, {"frequency_cm-1": 959, "symmetry": "Ag", "relative_intensity": null, "raman_active": true, "kinetic_energy": "O 83%, P 17%", "motion": "stretches P–O"}, {"frequency_cm-1": 963, "symmetry": "Au", "relative_intensity": 34, "raman_active": false, "kinetic_energy": "O 89%", "motion": "stretches P–O"}, {"frequency_cm-1": 1021, "symmetry": "Au", "relative_intensity": 79, "raman_active": false, "kinetic_energy": "O 63%, P 36%", "motion": "stretches P–O antisymmetrically"}, {"frequency_cm-1": 1027, "symmetry": "Ag", "relative_intensity": null, "raman_active": true, "kinetic_energy": "O 64%, P 36%", "motion": "stretches P–O antisymmetrically"}, {"frequency_cm-1": 1109, "symmetry": "Au", "relative_intensity": 100, "raman_active": false, "kinetic_energy": "O 59%, P 41%", "motion": "stretches P–O antisymmetrically"}, {"frequency_cm-1": 1110, "symmetry": "Ag", "relative_intensity": null, "raman_active": true, "kinetic_energy": "O 58%, P 42%", "motion": "stretches P–O antisymmetrically"}]}, "structure": {"cell": {"a": 4.929, "b": 5.5, "c": 6.355, "alpha": 74.17, "beta": 87.67, "gamma": 69.36}, "sites": [["Cr", "1a", 0, 0, 0], ["Cr", "2i", 0.273, 0.2164, 0.3205], ["P", "2i", 0.3615, 0.3393, 0.7826], ["O", "2i", 0.1626, 0.6214, 0.6638], ["O", "2i", 0.2336, 0.2309, 0.0019], ["O", "2i", 0.3332, 0.6674, 0.1704], ["O", "2i", 0.3714, 0.1385, 0.6459]], "relaxed_in": "r²SCAN+U (U = 1 eV on Cr)", "starting_structure": "a calculated one from the Open Quantum Materials Database"}, "ground_state": {"method": "r²SCAN+U", "program": "dft", "energy_above_hull_meV_per_atom": 40, "magnetic_order": "antiferromagnetic"}, "notes_on_the_results": {"notes": ["The second strongest line, at 911 cm⁻¹, is 91% as strong as the strongest, so a small error could make them change places.", "The Born charges, as means over directions and each element's atoms, are 2.25 for Cr, 3.74 for P and −1.78 for O. A line's dipole needn't follow from the mean Born charges, since their principal values run from 1.24 to 2.85 for Cr and from −2.81 to −0.96 for O."]}, "run_times": {"this_property": ["r²SCAN+U finite-difference Γ-point phonons with their ground state (26 atoms, 60 k-points, spin-polarised): 50 min on 16 vCPUs (Intel Xeon).", "r²SCAN+U single point with Berry-phase polarisation, 40 runs (26 atoms, 108 k-points, spin-polarised): 24 s to 2.1 min each on 16 vCPUs, summing to 46 min.", "HSE06 single point (26 atoms, 18 k-points, spin-polarised): 4.2 min on 16 vCPUs (AMD EPYC).", "HSE06 DFPT permittivity and Born charges with their ground state (26 atoms, 18 k-points, further k-points of its own for the field's response, spin-polarised): 6.3 min on 32 vCPUs (Intel Xeon).", "Together these used 30 vCPU-hours."]}}